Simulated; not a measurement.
{"formula": "C10H14O2", "space_group": "P2_1", "property": "Bader charges", "method": {"name": "r²SCAN+rVV10, with Bader's analysis of the density", "program": "our DFT code", "known_error": "In our tests on over 100 crystals, our DFT code's and VASP's mean charges of an element differed by 0.01 e in the median, and by about 0.3 e at most, in perchlorates, where our DFT code's match a calculation with all the electrons."}, "notes": ["Sites are numbered by element in the order of the structure's list, and are given only where an element's atoms differ by 0.05 e or more.", "A Bader charge is not an oxidation state: in a salt it's usually smaller, and in an alloy it also counts how the atoms share the space.", "Our own script averages the atoms' charges, and gives any maximum of the density on a bond between two like atoms of a non-metal or metalloid to those atoms.", "The remaining notes are on the crystal's structure and ground state.", "In a crystal of molecules, the gap in r²SCAN+rVV10 was typically 35 to 45% narrower than by G₀W₀ in our tests."], "structure": {"cell": {"a": 7.006, "b": 6.296, "c": 9.92, "beta": 92.01}, "sites": [["C", "2a", 0.1879, 0, 0.3668], ["C", "2a", 0.1916, 0.2293, 0.4128], ["C", "2a", 0.1965, 0.7497, 0.1679], ["C", "2a", 0.2026, 0.9795, 0.2149], ["C", "2a", 0.2216, 0.8778, 0.9254], ["C", "2a", 0.2306, 0.7147, 0.0205], ["C", "2a", 0.2544, 0.8399, 0.7898], ["C", "2a", 0.2744, 0.5106, 0.9752], ["C", "2a", 0.2948, 0.6349, 0.7468], ["C", "2a", 0.3053, 0.4696, 0.8405], ["H", "2a", 0.0701, 0.3169, 0.3688], ["H", "2a", 0.0575, 0.6814, 0.1924], ["H", "2a", 0.0562, 0.9239, 0.3979], ["H", "2a", 0.085, 0.0702, 0.1675], ["H", "2a", 0.1879, 0.2397, 0.5223], ["H", "2a", 0.189, 0.0383, 0.9568], ["H", "2a", 0.2484, 0.9686, 0.7168], ["H", "2a", 0.2864, 0.3817, 0.0478], ["H", "2a", 0.3024, 0.6579, 0.2272], ["H", "2a", 0.3219, 0.3082, 0.3813], ["H", "2a", 0.3217, 0.7141, 0.5553], ["H", "2a", 0.3357, 0.0546, 0.1847], ["H", "2a", 0.3421, 0.3113, 0.8068], ["H", "2a", 0.4612, 0.9515, 0.4188], ["O", "2a", 0.3266, 0.5872, 0.6158], ["O", "2a", 0.3388, 0.883, 0.4362]], "relaxed_in": "r²SCAN+rVV10", "starting_structure": "a measured one from the Crystallography Open Database"}, "values": {"mean_charges_e": {"C": 0.09, "H": 0.11, "O": -1.22}, "charges_of_unlike_sites_e": {"C1": 0.5, "C2": -0.02, "C3": 0.03, "C4": 0.01, "C5": -0.04, "C6": -0.01, "C7": -0.04, "C8": -0.04, "C9": 0.51, "C10": -0.03, "H1": 0.02, "H2": 0.01, "H3": 0.02, "H4": 0.02, "H5": 0.02, "H6": 0.05, "H7": 0.04, "H8": 0.04, "H9": 0.02, "H10": 0.01, "H11": 0.66, "H12": 0.01, "H13": 0.05, "H14": 0.63}, "mean_basin_volumes_Å3": {"C": 9.7, "H": 6.2, "O": 15.9}}, "ground_state": {"method": "r²SCAN+rVV10", "program": "our DFT code", "energy_above_hull_meV_per_atom": 120, "magnetic_order": "none"}, "run_times": {"this_property": ["Our DFT code, r²SCAN+rVV10 single point with Bader charges (52 atoms, 90 k-points): 32 s on 16 vCPUs (AMD EPYC)."]}}